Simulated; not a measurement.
{"formula": "SrCo2In5", "space_group": "Immm", "property": "magnetic ordering temperature, exchange couplings and magnons", "method": {"name": "r²SCAN linear response, with a classical Monte Carlo", "program": "The DFT code and UppASD 6.0.2"}, "notes": ["The spins are turned slightly, with all the electrons free to relax, and the energy is mapped on E = −Σ J e·e over pairs of unit vectors, so a positive J favours parallel spins.", "The model leaves out anisotropy, which can hold a collinear order against a small gain.", "The Curie–Weiss temperature is much rougher than an ordering temperature, and can have the wrong sign where couplings compete.", "A coupling's neighbours are the number of such pairs that an atom of its first site has, on average.", "The remaining notes are on the crystal's structure and ground state.", "r²SCAN puts the magnetic metals Cr, Fe and Co too low in energy beside many of their compounds, so one that has been made can seem unstable, most of all where that element is among its competing phases.", "r²SCAN can give a metal moments that are too large, or that the real one lacks, and can choose the wrong order."], "caution": "Some of these results are doubtful; see the notes after them.", "structure": {"cell": {"a": 4.314, "b": 7.802, "c": 10.802}, "sites": [["Sr", "2a", 0, 0, 0], ["Co", "4j", 0.5, 0, 0.263], ["In", "2d", 0.5, 0, 0.5], ["In", "8l", 0, 0.1969, 0.3435]], "relaxed_in": "r²SCAN", "starting_structure": "a guess, made by putting other elements into a known structure and scaling its cell"}, "values": {"neel_temperature_K": null, "mean_field_temperature_K": null, "curie_weiss_temperature_K": 91, "model_keeps_the_order": false, "magnon_bandwidth_meV": null, "mean_spins_with_what_they_induce_μB": {"Co": 1.43}, "chief_couplings": [{"pair": "Co–Co", "distance_Å": 4.31, "neighbours": 2, "spins": "parallel", "J_meV": 20.9}, {"pair": "Co–Co", "distance_Å": 4.47, "neighbours": 2, "spins": "opposed", "J_meV": -8.2}, {"pair": "Co–Co", "distance_Å": 4.47, "neighbours": 2, "spins": "parallel", "J_meV": -1.8}, {"pair": "Co–Co", "distance_Å": 5.12, "neighbours": 1, "spins": "opposed", "J_meV": -4.1}, {"pair": "Co–Co", "distance_Å": 5.68, "neighbours": 1, "spins": "parallel", "J_meV": 3.8}, {"pair": "Co–Co", "distance_Å": 6.7, "neighbours": 2, "spins": "opposed", "J_meV": -3.9}, {"pair": "Co–Co", "distance_Å": 7.0, "neighbours": 4, "spins": "parallel", "J_meV": 2.3}, {"pair": "Co–Co", "distance_Å": 7.0, "neighbours": 4, "spins": "opposed", "J_meV": 0.7}]}, "ground_state": {"method": "r²SCAN", "program": "dft", "energy_above_hull_meV_per_atom": 134, "magnetic_order": "antiferromagnetic"}, "notes_on_the_results": {"notes": ["With all its spins parallel, the crystal lies 95 meV per spin above this order in r²SCAN, which is far more than in the model. So its spins don't follow the model, and none of these values can be relied on.", "In this calculation it is a metal.", "All of one atom's couplings add up to: Co +95.0 meV. In such a sum each counts as positive where it favours this order. The model fades them out between 12 and 24 Å, and each sum is of the faded ones, though the chief couplings are given whole. Pairs that the crystal's symmetry relates have different couplings in this order, which no Heisenberg model on a rigid lattice would give. One cause may be that the order strains the cell, so that the pairs' lengths differ from those listed by up to 0.02 Å. The couplings are therefore averaged for all but the magnons, and then add up to: Co +70.9 meV. In the model, parallel spins lie 24 meV per spin above this order, with the structure held.", "Cooled in UppASD, the model ends in another collinear order, 4.7 meV per spin below this order. That gain is 11.6% of the cooled state's energy. In that state the Co–Co pairs at 4.47 Å that are parallel in this order have a mean cosine of −1.00, and the Co–Co pairs at 7.00 Å that are opposed in this order have a mean cosine of +1.00.", "In a classical Monte Carlo (UppASD) the cooled state orders at 210 K, against 310 K in mean field. Since that state isn't the collinear order that was calculated, neither of its temperatures is given as a value. Couplings from small turns may not hold so far from the calculated order, so they suggest only that turning some spins would lower it.", "The response is on a k-mesh of 288 points, with a smearing of 0.1 eV.", "A metal's distant couplings converge slowly. In our test on 142 metals of up to 16 atoms, by the force theorem, a k-mesh 1.5 times as fine, with the couplings faded out by 36 Å, changed the mean-field temperature by a median 1%. It changed those stiffnesses and magnon speeds that we would give as values by a median 3%, and one in ten by over 14%, and it reversed the order's stability against small turns in 9 of the metals.", "The remaining notes are on the crystal's structure and ground state.", "In its magnetic order, a distortion strains the crystal by up to 0.3% and shifts atoms by up to 0.01 Å, which is averaged out in the structure that is given."]}, "run_times": {"this_property": ["r²SCAN single point (16 atoms, 40 k-points, spin-polarised, light settings): 22 s on 4 vCPUs (AMD EPYC).", "r²SCAN single point with exchange couplings (16 atoms, 288 k-points, spin-polarised): 6.7 min on 16 vCPUs (Intel Xeon).", "UppASD, classical Heisenberg Monte Carlo temperature scan with the model's ground state and spin waves (4 spins and 1,282 couplings per cell, supercells of some thousands of spins): 11 min on 2 vCPUs (AMD EPYC).", "Together these used 2.2 vCPU-hours."]}}